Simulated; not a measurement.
{"kind": "a ferroelectric domain wall's energy and its barrier to moving", "material": "GaN", "phase": "wurtzite (P6₃mc), whose non-polar parent has flat hexagonal layers. That phase is assumed, and needn't be the stable one, nor switch in practice", "condition": "a bulk crystal strained across its polar axis, by −4% in both directions, with c relaxed, as in a film", "wall": "180° wall on (31-40), an IDB* with a kink every 3½ cells, whose step moves those kinks", "method": "Plane-wave PAW DFT at 0 K, with no applied field and no zero-point energy, in our DFT code, whose builds are named with the runs below. The main method is r²SCAN+rVV10, on whose forces the structures were relaxed. The periodic cell has 140 sites and two walls, and is 26 Å long. Its first two vectors are the single domain's, and its third was free, under that domain's own stress, so that the energies are enthalpies. The two domains were joined at a plane and relaxed, from 3 starts. The learned potential PET-MAD then relaxed 15 shaken or shifted copies of one wall, and found no other low form that passed our tests. The step is a climbing elastic band of 7 images, on which one wall moves by 0.73 Å to its next like place, everywhere at once. PET-MAD relaxed 4 starting paths, and DFT 2 of them, with steps that the potential proposed. All that was done again in r²SCAN and PBEsol, each from its own relaxed crystal. The values in LDA and HSE06 are single points on the main method's structures, stretched to each one's own lattice, which tend to agree better than separate relaxations would. Our DFT code's energies are on a 4×2×1 k-mesh through Γ, where the relaxations had it shifted, at a cutoff of 540 eV (510 in HSE06). Its search for lower electronic states was on for each of those points, which were closed shells, without spin. A real wall moves far more easily, by small nuclei and with the help of heat.", "numerical_checks": "In a few early wurtzites and PbTiO₃, VASP's wall energies and barriers on the same structures lay within 3% of these. In 19 walls a search three times as wide changed no energy by over 0.1%, and lowered no barrier by over 3.4 mJ/m² (7%). In short cells of 17 wurtzites and PbTiO₃ the RPA's wall energies lay 3 to 14% over r²SCAN's, and its barriers within 9%. In AgI, CuI and CuBr its energies were 25 to 290% higher, and its barriers up to 41%. In nine fluorites its energies lay within 3%, but for the Pbca wall's, which were about 10 mJ/m² (35 to 71%) lower, and its barriers were up to 54% higher. In longer cells GaN's values moved by under 1%, and the energy and barrier of PbTiO₃'s 90° wall by 1.5 and 11%.", "series": ["The 180° wall on (31-40), an IDB* with a kink every 3½ cells, whose step moves those kinks, in bulk GaN that is strained across its polar axis, changing the biaxial strain"], "lab_check": "No measured barrier or binding energy was found, nor any directly measured wall energy, so those are unchecked. The main method met five of six marks on walls' structure and gap, which were set beforehand. At GaN's (10-10) wall one domain's Ga layers lie 7.5 pm along c from the other's N layers, against a measured 8 ± 1 (7% less), and the wall expands by 4.7 pm, against 0 ± 4, which is the miss (1.7% of the planes' spacing; Labat et al., doi:10.1021/acsnano.5b03857). That plane is lower than (11-20), as is seen. The gap there is unchanged within 0.4%, where luminescence suggests a fall of 0.55% (arXiv:1607.04036). That met its mark only barely, so small changes of a gap shouldn't be trusted. In GaN with 31% Sc, the steps between facing columns are 2% larger for the metals, and 15% smaller for N, than those imaged in a film that its authors modelled at that share (arXiv:2312.08645).", "wall_energy_mJ_per_m2": {"r²SCAN+rVV10": 476.5, "r²SCAN": 446.8, "PBEsol": 444.6, "LDA": 486.1, "HSE06": 431.4}, "barrier_to_one_step_mJ_per_m2": {"r²SCAN+rVV10": 219.1, "r²SCAN": 215.3, "PBEsol": 210.4, "LDA": 225.0, "HSE06": 216.2}, "agreement": "The methods agree on the sign of the wall's energy, and span 11% of the largest value. The methods agree on the sign of the barrier, and span 6% of the largest value.", "frame": "The wall lies in the xy plane, with the domain A above it and B below, and a step moves it upwards, so that B grows. From the non-polar parent, A's cations are shifted against its anions towards +x, and B's towards −x, and at a 90° wall both towards +z as well. A row is a line of atoms along x.", "in_r²SCAN+rVV10": {"single_domain": {"lattice_Å": {"a": 3.05, "c": 5.277}, "tensile_stress_GPa": {"a": -20.9, "c": 0.0}, "change_of_polarisation_as_the_wall_passes_by_Berry_phases_µC_per_cm2": 304.4}, "expansion_across_the_wall_pm": 5, "offset_of_A's_cation_lattice_from_B's_along_x_and_y_pm": [77, -1], "rows_across_the_wall": {"columns": "element, height above the wall (Å), shift along x (Å) from the middle of its three anions in the basal plane and the two along c", "rows": ["Ga -6.0 -0.709", "Ga -5.7 -0.709", "Ga -5.3 -0.708", "Ga -5.0 -0.707", "Ga -4.5 -0.713", "Ga -4.3 -0.706", "Ga -3.8 -0.716", "Ga -3.5 -0.710", "Ga -3.1 -0.714", "Ga -2.8 -0.714", "Ga -2.3 -0.718", "Ga -2.1 -0.714", "Ga -1.6 -0.562", "Ga -1.3 -0.717", "Ga -0.9 -0.565", "Ga -0.6 -0.562", "Ga -0.1 -0.565", "Ga 0.1 0.565", "Ga 0.6 0.562", "Ga 0.9 0.565", "Ga 1.3 0.717", "Ga 1.6 0.562", "Ga 2.1 0.713", "Ga 2.3 0.718", "Ga 2.8 0.715", "Ga 3.1 0.714", "Ga 3.5 0.710", "Ga 3.8 0.716", "Ga 4.3 0.706", "Ga 4.5 0.713", "Ga 5.0 0.707", "Ga 5.2 0.709", "Ga 5.7 0.709", "Ga 6.0 0.708", "Ga 6.5 0.709"]}, "bonds_and_charges": {"about": "An ion's neighbours are the counter-ions within 1.27 times the mean of its three shortest bonds.", "in_a_domain": {"Ga": {"ions_by_number_of_neighbours": {"4": 2}, "shortest_mean_longest_bond_Å": [1.898, 1.906, 1.93], "least_and_most_Bader_charge": [1.68, 1.68]}, "N": {"least_and_most_Bader_charge": [-1.68, -1.68]}}, "within_2.9_Å_of_the_wall": {"Ga": {"ions_by_number_of_neighbours": {"4": 16}, "shortest_mean_longest_bond_Å": [1.856, 1.896, 1.958], "least_and_most_Bader_charge": [1.68, 1.7]}, "N": {"least_and_most_Bader_charge": [-1.7, -1.68]}}, "the_same_at_the_top_of_the_step": {"Ga": {"ions_by_number_of_neighbours": {"3": 1, "4": 15}, "shortest_mean_longest_bond_Å": [1.832, 1.894, 2.027], "least_and_most_Bader_charge": [1.66, 1.71]}, "N": {"least_and_most_Bader_charge": [-1.73, -1.68]}}}, "step": {"wall's_area_in_the_cell_Å2": 58.0, "images'_energies_meV": [0, 291, 671, 793, 689, 793, 675, 298, 0], "share_of_the_step's_dipole_by_formal_charges": [0.0, 0.12, 0.24, 0.34, 0.5, 0.66, 0.76, 0.88, 1.0], "furthest_move": "Ga, by 0.74 Å", "order": "The cell's 2 moving rows go one after another.", "field_that_would_tilt_every_image_below_the_start_to_first_order_MV_per_cm": 35.0}}, "in_r²SCAN": {"lattice_Å": {"a": 3.056, "c": 5.285}, "tensile_stress_GPa": {"a": -20.7, "c": 0.0}, "change_of_polarisation_as_the_wall_passes_by_Berry_phases_µC_per_cm2": 302.3}, "in_PBEsol": {"lattice_Å": {"a": 3.055, "c": 5.288}, "tensile_stress_GPa": {"a": -19.7, "c": 0.0}, "change_of_polarisation_as_the_wall_passes_by_Berry_phases_µC_per_cm2": 303.2}, "band_edges": {"about": "On the k-mesh, with the potentials lined up in the middles of the domains.", "r²SCAN+rVV10": {"gap_of_a_single_domain_eV": 2.426, "gap_of_the_cell_with_walls_eV": 2.531, "shifts_of_its_valence_and_conduction_edges_eV": [-0.02, 0.08]}, "HSE06": {"gap_of_a_single_domain_eV": 3.328, "gap_of_the_cell_with_walls_eV": 3.438, "shifts_of_its_valence_and_conduction_edges_eV": [-0.03, 0.08]}}, "structure_in_r²SCAN+rVV10": {"about": "The atoms within 5.5 Å of the plane where the domains were joined, in Å.", "cell": [[5.277, 0.0, 0.0], [0.0, 10.996, 0.0], [0.0, 6.327, 25.731]], "atoms": ["Ga 2.173 4.990 -5.276", "N 0.243 4.988 -5.276", "Ga -0.464 0.334 -5.023", "N 2.882 0.336 -5.022", "Ga 2.170 2.030 -4.548", "N 0.243 2.030 -4.547", "Ga -0.463 8.368 -4.290", "N 2.882 8.368 -4.290", "Ga 2.168 -0.938 -3.812", "N 0.243 -0.937 -3.807", "Ga -0.466 5.411 -3.567", "N 2.882 5.408 -3.566", "Ga 2.170 7.096 -3.074", "N 0.243 7.097 -3.069", "Ga -0.468 2.450 -2.833", "N 2.890 2.459 -2.839", "Ga 2.168 4.137 -2.343", "N 0.251 4.134 -2.350", "Ga -0.467 -0.511 -2.088", "N 2.897 -0.513 -2.099", "Ga 2.192 1.171 -1.665", "N 0.235 1.171 -1.661", "Ga -0.469 7.530 -1.352", "N 2.897 7.524 -1.361", "Ga 2.193 9.205 -0.918", "N 0.237 9.207 -0.916", "Ga -0.446 4.602 -0.665", "N 2.880 4.590 -0.667", "Ga 2.193 6.243 -0.175", "N 0.244 6.255 -0.173", "Ga 0.288 1.611 0.175", "N 2.238 1.599 0.173", "Ga 2.927 3.252 0.664", "N -0.399 3.264 0.666", "Ga 0.288 9.645 0.920", "N 2.244 9.643 0.918", "Ga 2.950 0.324 1.353", "N -0.415 0.330 1.362", "Ga 0.289 6.683 1.665", "N 2.247 6.684 1.660", "Ga 2.948 8.365 2.091", "N -0.416 8.367 2.102", "Ga 0.314 3.717 2.342", "N 2.231 3.721 2.349", "Ga 2.949 5.404 2.832", "N -0.409 5.395 2.838", "Ga 0.311 0.758 3.075", "N 2.239 0.756 3.071", "Ga 2.947 2.443 3.565", "N -0.400 2.446 3.564", "Ga 0.312 8.792 3.815", "N 2.238 8.790 3.810", "Ga 2.944 10.482 4.293", "N -0.401 10.483 4.292", "Ga 0.311 5.825 4.547", "N 2.238 5.825 4.545", "Ga 2.944 7.520 5.026", "N -0.401 7.518 5.026", "Ga 0.308 2.865 5.273", "N 2.238 2.866 5.274"]}, "run_times": ["r²SCAN+rVV10 relaxation of the unit cell in our DFT code, with starts or steps proposed by the learned potential PET-MAD, and its Berry phases, 2 runs (4 atoms): 25 to 28 s each on 8 vCPUs (AMD EPYC).", "r²SCAN+rVV10 relaxations and elastic bands of a clean wall in our DFT code, with starts or steps proposed by the learned potential PET-MAD (140 atoms): 2,900 s on 8 vCPUs (AMD EPYC).", "r²SCAN+rVV10 single points in our DFT code, with a search for lower electronic states (140 atoms): 192 s on 8 vCPUs (AMD EPYC).", "LDA relaxation of the unit cell in our DFT code, with starts or steps proposed by the learned potential PET-MAD, and its Berry phases, 2 runs (4 atoms): 28 to 38 s each on 8 vCPUs (AMD EPYC).", "LDA single points in our DFT code, with a search for lower electronic states (140 atoms): 136 s on 8 vCPUs (AMD EPYC).", "HSE06 relaxation of the unit cell in our DFT code, with starts or steps proposed by the learned potential PET-MAD, 2 runs (4 atoms): 28 to 42 s each on 8 vCPUs (AMD EPYC).", "HSE06 single points in our DFT code, with a search for lower electronic states (140 atoms): 67 s on one H200.", "r²SCAN relaxation of the unit cell in our DFT code, with starts or steps proposed by the learned potential PET-MAD, and its Berry phases, 2 runs (4 atoms): 24 to 25 s each on 8 vCPUs (AMD EPYC).", "r²SCAN relaxations and elastic bands of a clean wall in our DFT code, with starts or steps proposed by the learned potential PET-MAD (140 atoms): 2,473 s on 8 vCPUs (AMD EPYC).", "r²SCAN single points in our DFT code, with a search for lower electronic states (140 atoms): 219 s on 8 vCPUs (AMD EPYC).", "PBEsol relaxation of the unit cell in our DFT code, with starts or steps proposed by the learned potential PET-MAD, and its Berry phases, 2 runs (4 atoms): 22 to 32 s each on 8 vCPUs (AMD EPYC).", "PBEsol relaxations and elastic bands of a clean wall in our DFT code, with starts or steps proposed by the learned potential PET-MAD (140 atoms): 2,029 s on 8 vCPUs (AMD EPYC).", "PBEsol single points in our DFT code, with a search for lower electronic states (140 atoms): 137 s on 8 vCPUs (AMD EPYC)."]}